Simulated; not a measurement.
{"formula": "Ti2CoIrAs2", "space_group": "Pm", "property": "relaxed structure and formation energy", "method": {"name": "r²SCAN", "program": "dft", "known_error": "On compounds other than oxides and halides in our tests, it missed measured formation enthalpies by 0.06 eV per atom and volumes by 1.6% on average. Its competing phases and elements may have used any of our builds. Put on one zero, their energies agreed within 0.13 meV per atom in nine of ten, but about one magnetic run in fifty ended in another state."}, "notes": ["A learned potential took the relaxation's first steps, and DFT finished it. No distortion of lower symmetry was looked for, except any that an order of spins or orbitals brings, so the crystal may be unstable against one.", "The values with spin–orbit coupling rest on a further run, with no atom moved. All the others leave it out.", "The hull is built from a list of measured and predicted phases of these elements, in the same method. Most of those were relaxed by a learned potential and then loosely by DFT, which in a few left the potential's cell as it was.", "In our tests the cohesive energies of 22 transition metals missed by 0.4 eV per atom on average, and a compound carries its elements' errors in proportion.", "A label such as Ti1 counts that element's sites, in the structure's order.", "Our list of phases has no other structure of this formula, so none was compared.", "r²SCAN puts the magnetic metals Cr, Fe and Co too low in energy beside many of their compounds, so one that has been made can seem unstable, most of all where that element is among its competing phases. In our tests, the formation energies of CoSb, Co₂P, Zr₂Co, HfCo₂, FeGe, FeSi and Cr₃Si lay about 0.1 to 0.2 eV per atom above measured ones, but those of Pt's alloys with Cr or Fe (CrPt₃, FePt, FePt₃ and Fe₃Pt) lay about as far below."], "structure": {"cell": {"a": 7.049, "b": 4.049, "c": 13.471, "beta": 99.66}, "sites": [["Ti", "1a", 0, 0, 0], ["Ti", "1a", 0.239, 0, 0.7489], ["Ti", "1a", 0.4857, 0, 0.4844], ["Ti", "1a", 0.7521, 0, 0.2481], ["Ti", "1b", 0.2323, 0.5, 0.246], ["Ti", "1b", 0.4768, 0.5, 0.9924], ["Ti", "1b", 0.7375, 0.5, 0.7439], ["Ti", "1b", 0.9874, 0.5, 0.4849], ["Co", "1a", 0.055, 0, 0.1846], ["Co", "1a", 0.2987, 0, 0.933], ["Co", "1a", 0.8031, 0, 0.4278], ["Co", "1b", 0.2996, 0.5, 0.4262], ["Ir", "1a", 0.5478, 0, 0.6773], ["Ir", "1b", 0.0504, 0.5, 0.6788], ["Ir", "1b", 0.5524, 0.5, 0.1828], ["Ir", "1b", 0.8018, 0.5, 0.9345], ["As", "1a", 0.1161, 0, 0.3677], ["As", "1a", 0.3539, 0, 0.1174], ["As", "1a", 0.6017, 0, 0.8708], ["As", "1a", 0.8599, 0, 0.6076], ["As", "1b", 0.1223, 0.5, 0.8724], ["As", "1b", 0.3583, 0.5, 0.6068], ["As", "1b", 0.6168, 0.5, 0.373], ["As", "1b", 0.8775, 0.5, 0.1253]], "relaxed_in": "r²SCAN", "before_relaxation": {"source": "a calculated one from the Open Quantum Materials Database", "space_group": "Pm", "cell": {"a": 7.085, "b": 4.068, "c": 13.543, "beta": 99.65}, "sites": [["Ti", "1a", 0, 0, 0], ["Ti", "1a", 0.2395, 0, 0.749], ["Ti", "1a", 0.4848, 0, 0.4845], ["Ti", "1a", 0.7507, 0, 0.2481], ["Ti", "1b", 0.2311, 0.5, 0.2459], ["Ti", "1b", 0.4773, 0.5, 0.9926], ["Ti", "1b", 0.7381, 0.5, 0.744], ["Ti", "1b", 0.9864, 0.5, 0.4849], ["Co", "1a", 0.0538, 0, 0.1846], ["Co", "1a", 0.2992, 0, 0.9329], ["Co", "1a", 0.8019, 0, 0.4278], ["Co", "1b", 0.2982, 0.5, 0.4262], ["Ir", "1a", 0.5482, 0, 0.6774], ["Ir", "1b", 0.0508, 0.5, 0.679], ["Ir", "1b", 0.5513, 0.5, 0.1829], ["Ir", "1b", 0.8024, 0.5, 0.9345], ["As", "1a", 0.1147, 0, 0.3677], ["As", "1a", 0.353, 0, 0.1173], ["As", "1a", 0.6022, 0, 0.8708], ["As", "1a", 0.8599, 0, 0.6076], ["As", "1b", 0.123, 0.5, 0.8724], ["As", "1b", 0.3583, 0.5, 0.6067], ["As", "1b", 0.6155, 0.5, 0.3731], ["As", "1b", 0.8766, 0.5, 0.1254]]}}, "values": {"formation_energy_eV_per_atom": -0.886, "energy_above_hull_meV_per_atom": 27, "cohesive_energy_eV_per_atom": 5.38, "band_gap_eV": 1.06, "gap_is_direct": false, "least_direct_gap_eV": 1.19, "density_g_per_cm3": 8.7, "volume_Å3_per_atom": 15.79, "magnetic_order": "none", "formation_energy_with_spin_orbit_eV_per_atom": -0.881, "band_gap_with_spin_orbit_eV": 0.96, "least_direct_gap_with_spin_orbit_eV": 1.09, "dimensions_of_bonding": 3, "is_polar": true, "nearest_neighbours_Å": {"Co–As": 2.39, "Ti–Co": 2.39, "Ti–Ir": 2.51}, "neighbours": {"Ti1, Ti4 and Ti6": "2 Co at 2.39 to 2.45 Å, 2 Ir at 2.53 to 2.54 Å and 6 As at 2.72 to 3.08 Å", "Ti2": "1 Co at 2.45 Å, 3 Ir at 2.52 Å and 6 As at 2.80 to 3.01 Å", "Ti3 and Ti8": "3 Co at 2.46 to 2.48 Å, 1 Ir at 2.56 to 2.58 Å and 6 As at 2.77 to 2.87 Å", "Ti5": "3 Co (1 at 2.39 and 2 at 2.45 Å), 1 Ir at 2.54 Å and 6 As at 2.74 to 2.95 Å", "Ti7": "4 Ir (3 at 2.51 and 1 at 2.53 Å) and 6 As (2 at 2.91, 3 at 2.96 and 1 at 2.98 Å)", "Co1, Co2, Co3 and Co4": "4 As at 2.39 to 2.47 Å and 4 Ti at 2.39 to 2.48 Å [CoAs₄ tetrahedron]", "Ir1, Ir2, Ir3 and Ir4": "4 Ti at 2.51 to 2.58 Å and 4 As at 2.52 to 2.57 Å [IrAs₄ tetrahedron, angles 106 to 113°]", "As1": "4 Co (1 at 2.43, 2 at 2.46 and 1 at 2.47 Å) and 6 Ti (1 at 2.79 and 5 at 2.81 Å)", "As2, As5 and As8": "2 Co at 2.43 to 2.45 Å, 2 Ir at 2.53 to 2.57 Å and 6 Ti at 2.72 to 3.08 Å", "As3, As4 and As6": "1 Co at 2.39 to 2.42 Å, 3 Ir at 2.52 to 2.57 Å and 6 Ti at 2.80 to 3.05 Å", "As7": "3 Co at 2.46 Å, 1 Ir at 2.53 Å and 6 Ti at 2.77 to 2.95 Å"}, "shortest_distances_of_other_pairs_Å": {"Ti–Ti": 3.9, "Co–Co": 3.97, "Co–Ir": 3.99}, "lowest_mixture_of_other_formulas": [{"formula": "TiCoAs", "space_group": "F-43m", "share_of_atoms": 0.5, "formation_energy_eV_per_atom": -0.859, "structure_is_by_analogy": true}, {"formula": "TiIrAs", "space_group": "F-43m", "share_of_atoms": 0.5, "formation_energy_eV_per_atom": -0.967, "structure_is_by_analogy": true}], "energy_above_that_mixture_meV_per_atom": 27}, "notes_on_the_results": {"notes": ["Through its 6 As, each Ti shares faces with 0 to 3 Co and 1 to 4 Ir, edges with 12 Ti, and corners with 6 Ti (Ti–As–Ti 176 to 180°), 4 to 10 Co and 2 to 8 Ir. Through its 4 As, each Co shares faces with 4 Ti, and corners with 12 Ti, 3 to 8 Co (Co–As–Co 108 to 112°) and 4 to 9 Ir. Through its 4 As, each Ir shares faces with 4 Ti, and corners with 12 Ti, 4 to 9 Co and 3 to 8 Ir (Ir–As–Ir 105 to 109°).", "The formation energy is relative to ω-Ti (lower in r²SCAN than its usual form), ferromagnetic fcc Co (lower in r²SCAN than its usual form), fcc Ir and black As (not its usual form).", "No moments survive from a start with parallel spins.", "The band gap is indirect, from Γ to the zone-boundary point k = (0.5, 0.5, 0). The least direct gap lies at Γ. Here k is in the reciprocal axes of the conventional cell.", "At its size, the gap in r²SCAN is typically 20 to 40% too narrow, by our tests, and can be under half the real one."]}, "run_times": {"relaxation_and_ground_state": ["The learned potential PET-OMat, first guess at the structure, which DFT may not use (24 atoms): 7 s on 4 vCPUs (AMD EPYC).", "r²SCAN single point, 2 runs (24 atoms): 28 s (30 k-points, spin-polarised) and 34 s (120 k-points) on 16 vCPUs (AMD EPYC).", "r²SCAN single point (24 atoms, 18 k-points): 26 s on 4 vCPUs (AMD EPYC).", "r²SCAN relaxation (24 atoms, 30 k-points, 5 steps): 20 s on 16 vCPUs (AMD EPYC).", "r²SCAN single point with band energies, 2 runs (24 atoms, 30 k-points): 22 s (bands at 27 k-points) and 35 s (bands at 69 k-points) on 16 vCPUs (AMD EPYC).", "r²SCAN single point with band energies (24 atoms, 30 k-points, bands at 11 k-points): 55 s on 4 vCPUs (AMD EPYC).", "r²SCAN+SOC single point with band energies (24 atoms, 18 k-points, bands at 13 k-points): 51 s on 16 vCPUs (AMD EPYC).", "Together these used 57 vCPU-minutes."]}}